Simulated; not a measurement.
{"formula": "Ca4Ag3Ga", "space_group": "Pmm2", "property": "optical response and colour of a metal", "method": {"name": "r²SCAN", "program": "dft", "known_error": "In our tests on 21 metals, its reflectance near 633 nm missed the measured one by 4 percentage points in the median, but by 19 to 28 in copper, TiN and AuAl₂, and in an earlier test by 38 in VN."}, "notes": ["The spectrum is that of independent particles, without local fields or spin–orbit coupling. The free electrons' damping isn't calculated, but taken as 0.1 eV. The transitions between bands are smeared by 0.1 eV, and their lifetimes, which would smooth peaks and dips, are left out.", "A reflectance is a flat surface's at normal incidence, and the colour is that of its mirror reflection in daylight. They and ε are means over polarisations. The film is free-standing and has that mean ε, and the sunlight is AM1.5G. The sphere is far smaller than the wavelength, and a value for a range is a mean over photon energy. The dip is the lowest clear local minimum from 390 to 750 nm, and its place is only rough.", "r²SCAN puts the filled d bands of Ag too high, so any transitions from them begin too low, in a true metal by some tenths of an eV.", "The lowest plasmon is taken as the first energy at which ε₁ rises through zero with an ε₂ under 2, or under 5 if that zero is sharp. The strongest peak of energy loss can lie far higher. Over 8 eV ε₁ often grazes zero, so the plasmon can be many eV wide, and another zero could have counted. Its energy hasn't been tested against measurement."], "structure": {"cell": {"a": 4.028, "b": 4.667, "c": 11.295}, "sites": [["Ca", "1a", 0, 0, 0], ["Ca", "1b", 0, 0.5, 0.2828], ["Ca", "1c", 0.5, 0, 0.4975], ["Ca", "1d", 0.5, 0.5, 0.7869], ["Ag", "1a", 0, 0, 0.7137], ["Ag", "1b", 0, 0.5, 0.5687], ["Ag", "1c", 0.5, 0, 0.2062], ["Ga", "1d", 0.5, 0.5, 0.0714]], "relaxed_in": "r²SCAN", "starting_structure": "a calculated one from the Alexandria database"}, "values": {"unscreened_plasma_energy_of_free_electrons_eV": 3.55, "least_unscreened_plasma_energy_over_polarisations_eV": 3.0, "polarisation_of_plasmon_and_onset": "along b", "lowest_plasmon_eV": 10.34, "interband_onset_eV": null, "reflectance_percent": {"450 nm": 58, "550 nm": 66, "633 nm": 66, "650 nm": 68}, "permittivity_at_633_nm": {"ε1": -9.0, "ε2": 9.4}, "dip_in_reflectance": {"wavelength_nm": 580, "reflectance_percent": 63}, "interband_ε2": {"0.5 eV": 98, "0.75 eV": 49, "1 eV": 25, "1.25 eV": 17, "1.5 eV": 17, "2 eV": 9.1, "3 eV": 4.2, "5 eV": 3.4}, "plasmonic_quality_−ε1/ε2_at_633_nm": 0.95, "colour_CIELAB": {"L*": 85, "a*": -3, "b*": 5, "C*": 6}, "sunlight_absorbed_by_an_opaque_piece_percent": 31, "daylight_through_a_10_nm_film_percent": 42, "width_of_hyperbolic_range_eV": 0.0, "absorption_of_a_small_sphere_in_water_um2_per_um3": {"400 to 700 nm": 39, "700 to 1350 nm": 5.5}, "mean_interband_ε2_from_800_to_2500_nm": 35}, "ground_state": {"method": "r²SCAN", "program": "dft", "energy_above_hull_meV_per_atom": 23, "magnetic_order": "none"}, "notes_on_the_results": {"notes": ["The free electrons' plasma energy is 3.55 eV (3.6 along a, 4.0 along b and 3.0 along c). The plasmon is given for light polarised along b, where the crystal conducts best. That polarisation's ε₁ first rises through zero at 4.43 eV, but with an ε₂ of 3.4 that is too damped to count as a plasmon. With such a loss a zero counts only if its width is under a fifth of its energy, and this one's width is more than that energy. The lowest zero that is sharp, or has little loss, is the plasmon at 10.34 eV. By axis, the lowest plasmons are: none under 8 eV (a zero at 4.24 eV is too damped) along a, none under 8 eV (a zero at 4.43 eV is too damped) along b and 4.35 eV along c.", "Up to 8 eV, the mean ε₂ of the transitions between bands has a local peak of 4.0 at 5.4 eV. For light polarised along b, the ε₂ of the transitions between bands is already over 1 at 0.3 eV, the lowest energy that is looked at, so no onset is given. A clear window, in which it stays under 1 just above the plasmon, is looked for only where the plasmon lies under 5 eV.", "At 633 nm, depending on the polarisation, it reflects 61% along a, 70% along b and 68% along c, a contrast of 9 points.", "Between 0.5 and 5 eV, a small sphere of it in water absorbs with its most prominent peak at 3.56 eV, where its cross-section for each volume is 115 μm² per μm³ and ε is −2.7 + 2.4i for the polarisation that absorbs most. The sphere's plasmon needs ε₁ near −3.5 and a small ε₂.", "From 5.15 eV to 6.29 eV, ε₁ is negative for one polarisation and positive for another, and that is the widest of several such stretches. But to count as hyperbolic it has to be larger in size than ε₂ in both, and no such range is 0.05 eV wide. Within that stretch it comes nearest at 5.72 eV, where ε is 0.82 + 3.1i along a, −0.88 + 3.2i along b and −0.52 + 3.9i along c."]}, "run_times": {"this_property": ["r²SCAN single point with independent-particle optics (8 atoms, 288 k-points, 79 empty bands, k·p interpolation between the k-points): 58 min on 4 vCPUs (AMD EPYC)."]}}